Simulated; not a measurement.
{"formula": "TlNiRu2O8", "space_group": "C2/m", "property": "magnetic ground state among collinear orders", "method": {"name": "r²SCAN+U (U = 2.4 eV on Ni)", "program": "dft", "known_error": "On oxides and halides with a U in our tests, it told rightly whether a magnet has a net moment or is an antiferromagnet in 158 of 184, missed measured ordered moments by 0.3 μB on average, and gave an order to 10 of 11 that really have none. Its competing phases and elements may have used any of our builds. Put on one zero, their energies agreed within 0.13 meV per atom in nine of ten, but about one magnetic run in fifty ended in another state."}, "notes": ["The moments are spins alone, and a site's is that within a sphere whose radius is about 0.4 of its atom's shortest bond. That holds only a third to three quarters of a 4d or 5d ion's spin.", "A label such as O1 counts that element's sites, in the structure's order.", "The values with spin–orbit coupling rest on a further run, with no atom moved and the spins started along c. All the others leave it out.", "The polarisation is averaged over about 0.1 eV.", "The magnetic orders were compared without spin–orbit coupling, which is strong on Ru, and can change which is lowest."], "caution": "Some of these results are doubtful; see the notes after them.", "structure": {"cell": {"a": 8.34, "b": 5.746, "c": 7.819, "beta": 97.15}, "sites": [["Tl", "2a", 0, 0, 0], ["Ni", "2c", 0, 0, 0.5], ["Ru", "4i", 0.3884, 0, 0.7043], ["O", "4i", 0.2388, 0, 0.526], ["O", "4i", 0.3171, 0, 0.9025], ["O", "8j", -0.0026, 0.2446, 0.3103]], "relaxed_in": "r²SCAN+U (U = 2.4 eV on Ni)", "starting_structure": "a calculated one from the Alexandria database"}, "values": {"magnetic_order": "ferrimagnetic", "kind_of_order_is_decided_in_this_method": true, "net_moment_μB_per_formula_unit": 1.0, "magnetisation_T": 0.063, "site_moments_μB": {"Ni": -1.58, "Ru": 0.56, "O1": 0.09, "O2": 0.15, "O3": 0.08}, "spin_polarisation_at_fermi_level_percent": 100, "whole_band_gap_of_the_insulating_spin_eV": 1.92, "with_spin_orbit": {"sizes_of_spin_moments_μB": {"Ni": 1.58, "Ru": 0.55}, "net_spin_moment_μB_per_formula_unit": 0.99}, "without_it_on_the_same_k_points": {"sizes_of_spin_moments_μB": {"Ni": 1.58, "Ru": 0.56}, "net_spin_moment_μB_per_formula_unit": 1.0}, "list_of_orders": [{"order": "the ground state's order (spins opposed in all of the Ni–Ru pairs at 3.43 Å, all at 3.47 Å and none of the Ru–Ru pairs at 4.77 Å)", "energy_meV_per_magnetic_atom": -63}, {"order": "spins opposed in all of the Ni–Ru pairs at 3.43 Å, all at 3.47 Å and all of the Ru–Ru pairs at 4.77 Å", "energy_meV_per_magnetic_atom": -57}, {"order": "spins opposed in all of the Ni–Ru pairs at 3.43 Å, half at 3.47 Å and none of the Ru–Ru pairs at 4.77 Å", "energy_meV_per_magnetic_atom": -34}, {"order": "parallel spins", "energy_meV_per_magnetic_atom": 0}]}, "ground_state": {"method": "r²SCAN+U", "program": "dft", "energy_above_hull_meV_per_atom": 115}, "notes_on_the_results": {"notes": ["By their coarse meshes of k-points, the list's energies can be several meV off.", "Spins are opposed in all of the Ni–Ru pairs at 3.43 Å and in all at 3.47 Å.", "This is the lowest state found from 26 collinear starts. The list's distances and energies, per Ni or Ru atom, are from rougher runs with fewer k-points, on one structure close to the final one. With the two compared states relaxed and with the full k-points, this state lies 53 meV per Ni or Ru atom below parallel spins. The list leaves out further states, from −27 up.", "The electrons with a U may settle in several states, and this is the lowest that a search found in this cell.", "It is a half-metal, with its gap in the minority spin.", "The crystal comes out as a metal with its U, which suits insulators: a U favours moments, and an order of charges or orbitals that would open a gap can be missed."]}}